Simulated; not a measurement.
{"formula": "ErTeI", "space_group": "Pmmn", "property": "Bader charges", "method": {"name": "r²SCAN+rVV10, with Bader's analysis of the density", "program": "our DFT code", "known_error": "In our tests on ten compounds of lanthanides with 4f in the core, our DFT code's charge on the lanthanide was 0.03 to 0.08 e higher than VASP's, and no other element's differed by more."}, "notes": ["A Bader charge is not an oxidation state: in a salt it's usually smaller, and in an alloy it also counts how the atoms share the space.", "Our own script averages the atoms' charges, and gives any maximum of the density on a bond between two like atoms of a non-metal or metalloid to those atoms.", "The values leave out spin–orbit coupling.", "The remaining notes are on the crystal's structure and ground state.", "Er is calculated as trivalent, with its 4f electrons held in the core, so their moment and levels are left out. Its PAW file is pslibrary's, regenerated with an added f projector that was set by agreement with VASP.", "The gap in r²SCAN+rVV10 is typically 20 to 30% too narrow, by our tests.", "With spin–orbit coupling a gap in r²SCAN+rVV10 is usually too narrow, so it needn't be nearer the real one than the gap without.", "The ground state's values with spin–orbit coupling are our DFT code's without it, plus the changes that VASP finds in r²SCAN, since our DFT code can't add it with our PAW files that hold 4f electrons in the core."], "caution": "The crystal's structure or ground state is in some doubt; see the notes after the results.", "structure": {"origin_choice": 2, "cell": {"a": 4.27, "b": 6.034, "c": 8.617}, "sites": [["Er", "2a", 0.25, 0.25, 0.1332], ["Te", "2b", 0.25, 0.75, 0.1184], ["I", "2b", 0.25, 0.75, 0.6221]], "relaxed_in": "r²SCAN+rVV10", "starting_structure": "a calculated one, made by putting other elements into a structure from the Materials Project or the Crystallography Open Database and relaxing it with the learned potential PET-OMat"}, "values": {"mean_charges_e": {"Er": 1.83, "Te": -1.19, "I": -0.64}, "mean_basin_volumes_Å3": {"Er": 16.6, "Te": 44.7, "I": 49.3}}, "ground_state": {"method": "r²SCAN+rVV10", "program": "our DFT code", "energy_above_hull_meV_per_atom": 4, "magnetic_order_without_4f_moments": "none"}, "notes_on_the_results": {"notes": ["The remaining notes are on the crystal's structure and ground state.", "The crystal's relaxation moved far from the starting structure.", "The ground state's band edges weren't searched for again with spin–orbit coupling, so its gap with that may be too wide."]}, "run_times": {"this_property": ["Our DFT code, r²SCAN+rVV10 single point with Bader charges (6 atoms, 180 k-points): 13 s on 4 vCPUs (AMD EPYC)."]}}